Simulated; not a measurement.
{"material": "amorphous SiO₂/largely crystalline HfO₂ with an oxide layer of 75% Ba and 25% Ca", "family": "dipole layers between amorphous silica and largely crystalline hafnia", "design": {"dopant": "Ca", "codopant": "Ba", "share": 75}, "added_cations_1e14_per_cm2": {"Ba": 5.44, "Ca": 1.81}, "method": "Learned potentials made this structure. NEP89 quenched the two films, and PET-MAD relaxed them, and then, with every mass set to 25 u, melted the middle of the stack at 5000 K, held it at 3200 K for 4.5 ps, cooled it to 1400 K in 9 ps and then to 100 K, and relaxed it. r²SCAN at 500 eV (PAW, Γ point, dipole correction) then relaxed it for up to 12 steps, towards 0.12 eV/Å. Atoms tagged 0 stayed where the potentials put them, and those tagged 2 moved as one body. The undoped stacks' and crystalline oxides' values were calculated beforehand in the DFT code, with the same PAW files. A threshold shift is the vacuum step of a blank, which is the same stack with a layer of HfO₂, less this stack's.", "check_against_measurements": "This method missed its check: for six elements, differences between mean shifts were 0.32 V off, where 0.25 was allowed and predicting no change gives 0.44. That supports a large change's direction, and not its size. The other quantities are unchecked. No measured shift was compared for Ba. No measured shift was compared for Ca.", "limits": "There is no silicon channel, gate metal or fixed charge, and the layer was put at the interface by hand. The potentials have no explicit long-range electrostatics. PET-MAD's energies favour large dipoles more than r²SCAN's do, so it probably exaggerates differences between layers. The slab's free faces can set its gap. The melt's height is fixed by an assumed volume for each oxide, which the added thickness mostly repeats.", "note": "This is one small glass. Its step scatters from glass to glass by 0.6 to 1.2 V, depending on the layer, so only the mean of many is a prediction. A state's shares are as the DFT code divides it among the atoms, and another division would give other shares.", "zero_of_the_shifts": "The blank only adds HfO₂ to HfO₂, which should shift nothing, yet its vacuum step lies 0.26 ± 0.05 V from that of the stack with no layer, for an unknown cause. So the zero of these shifts is unsure by about that much, and those from the blank were mostly more negative than the measured ones.", "threshold_shift_of_all_cells_V": {"mean": -1.33, "standard_error": 0.085, "cells": 128, "mean_from_the_stack_with_no_layer": -1.065}, "r2SCAN": {"vacuum_step_hafnia_less_silica_eV": 0.566, "slab_gap_eV": 3.626, "highest_filled_state_shares": {"O": 0.96, "Si": 0.0, "Hf": 0.04, "Ba": 0.0, "Ca": 0.0}, "lowest_empty_state_shares": {"O": 0.66, "Si": 0.21, "Hf": 0.04, "Ba": 0.08, "Ca": 0.0}, "threshold_shift_V": -2.256, "largest_force_left_eV_per_angstrom": 0.106, "dopants": {"Ba": {"effective_coordination_number": 5.49, "oxygen_bond_angstrom": 2.704, "share_of_its_oxygens_on_Si": 0.61, "share_of_its_oxygens_on_Hf": 0.45}, "Ca": {"effective_coordination_number": 5.55, "oxygen_bond_angstrom": 2.363, "share_of_its_oxygens_on_Si": 0.31, "share_of_its_oxygens_on_Hf": 0.69}}, "Si_O_Si_bridges": 43, "oxygens_on_one_Si": 10, "O_O_bonds": 0}, "structure_from_the_learned_potentials": {"cell_angstrom": [10.5, 10.5, 29.0], "elements": "O O O O O O O O O Si O O Si Si O Si Si Si O O O O O O O Si O O O O O Si O O O O O O O O O O Si Si Si O Si O O O Si O O O Si Si O O Si Si Si O Si O Si Si O O Si O Si Si O Hf O O O O O O O Hf Hf O O O Hf Hf O Hf O O O Hf Hf O Hf O O O Hf O O O O O O Hf O O O O Hf O O Hf O Hf Hf O O O O Hf O Hf O O O O O Hf O Hf Hf O Hf Hf O Hf O Hf O O Ba O O O O Ba Ba Ba O Ca Ca Ba O O Ba O", "tags": "1001000100101011101011011101100011011110001100100000001011101111101100002221211212211121211222111111121212112122211111221221121112222212212221221111111111111111", "positions_angstrom": [[2.204, 2.723, 10.018], [7.977, 2.748, 6.735], [0.426, 9.484, 7.317], [1.525, 0.636, 13.414], [2.584, 2.646, 5.607], [4.185, 0.449, 6.069], [9.515, 9.741, 5.13], [1.665, 5.374, 9.809], [2.039, 4.202, 7.634], [7.746, 1.691, 7.93], [2.538, 8.631, 13.159], [6.371, 1.012, 7.474], [3.132, 1.876, 8.973], [0.568, 9.525, 5.691], [5.603, 2.236, 12.104], [5.081, 4.346, 9.077], [0.627, 4.988, 13.265], [9.56, 9.828, 8.105], [5.874, 0.049, 10.545], [1.297, 8.131, 5.193], [7.588, 6.766, 12.628], [3.704, 0.488, 9.534], [8.597, 4.931, 5.493], [9.602, 9.494, 12.069], [7.92, 2.206, 9.532], [1.216, 3.908, 10.533], [0.085, 3.268, 6.105], [8.383, 5.98, 10.172], [4.942, 4.415, 10.701], [8.351, 9.051, 7.35], [9.152, 0.88, 7.935], [5.559, 10.349, 6.727], [4.349, 7.418, 18.202], [9.629, 5.201, 12.622], [2.138, 6.81, 7.369], [10.154, 3.52, 10.422], [10.256, 1.005, 10.344], [3.813, 0.298, 12.236], [0.624, 4.072, 14.571], [9.245, 4.48, 8.077], [2.243, 1.184, 7.76], [7.773, 6.522, 7.445], [8.232, 5.561, 11.823], [1.686, 7.892, 14.39], [9.147, 3.828, 6.569], [1.614, 5.299, 5.311], [5.389, 0.617, 12.043], [8.038, 7.598, 5.108], [1.598, 0.23, 5.358], [6.657, 4.666, 8.704], [1.607, 3.85, 6.115], [4.051, 5.562, 8.627], [10.165, 6.702, 6.473], [6.602, 9.758, 5.587], [9.172, 2.181, 10.693], [1.216, 6.734, 6.034], [1.575, 9.781, 11.076], [1.317, 6.43, 13.604], [4.738, 9.737, 9.542], [2.69, 1.112, 6.19], [5.661, 3.861, 12.067], [9.778, 9.171, 9.565], [10.483, 9.986, 10.846], [4.487, 8.381, 10.315], [2.356, 10.135, 12.498], [8.066, 5.465, 8.625], [4.412, 2.912, 8.611], [8.788, 1.976, 12.233], [8.619, 6.443, 6.072], [5.19, 9.317, 7.958], [2.451, 5.576, 8.382], [8.099, 9.102, 5.738], [5.498, 3.97, 22.075], [4.029, 7.471, 23.462], [2.733, 2.224, 23.837], [1.582, 5.966, 20.078], [5.175, 9.22, 23.888], [6.52, 5.448, 20.156], [2.404, 0.112, 17.541], [8.028, 3.972, 21.885], [1.851, 7.879, 18.126], [6.615, 5.72, 22.366], [1.364, 2.224, 22.362], [6.517, 3.813, 18.012], [0.345, 8.671, 14.738], [5.41, 9.877, 17.307], [1.365, 9.222, 22.36], [3.457, 8.964, 16.986], [10.426, 2.22, 23.889], [8.621, 0.373, 19.96], [3.93, 9.558, 19.594], [2.734, 9.225, 23.835], [2.732, 5.727, 23.836], [4.028, 0.47, 23.465], [1.777, 4.083, 19.23], [10.222, 4.012, 18.418], [8.187, 5.002, 18.062], [7.646, 0.486, 18.192], [6.232, 10.38, 13.204], [9.729, 8.741, 17.364], [5.936, 10.493, 15.338], [2.778, 7.472, 21.878], [8.911, 4.6, 16.19], [5.173, 5.72, 23.888], [4.135, 1.675, 19.293], [7.983, 5.723, 23.841], [1.577, 2.31, 20.162], [9.286, 0.137, 17.073], [0.248, 3.973, 22.076], [10.196, 0.766, 18.797], [0.249, 7.473, 22.075], [10.427, 9.222, 23.888], [9.279, 7.472, 23.468], [6.633, 1.997, 20.214], [2.0, 3.691, 17.201], [0.112, 3.524, 16.504], [9.202, 9.055, 20.051], [5.588, 0.294, 19.111], [4.027, 3.97, 23.466], [8.029, 0.472, 21.883], [1.488, 9.145, 20.237], [7.985, 2.224, 23.842], [8.03, 7.471, 21.883], [5.527, 3.742, 19.709], [9.212, 6.452, 19.053], [6.616, 2.222, 22.368], [6.676, 9.567, 20.248], [10.089, 1.675, 15.936], [5.622, 1.844, 15.396], [2.778, 0.473, 21.879], [5.5, 0.472, 22.075], [9.281, 0.471, 23.466], [0.25, 0.472, 22.071], [1.364, 5.724, 22.362], [3.023, 7.615, 19.708], [5.175, 2.221, 23.892], [6.616, 9.222, 22.365], [2.408, 0.52, 19.52], [5.502, 7.471, 22.074], [9.278, 3.972, 23.469], [7.984, 9.225, 23.84], [10.482, 7.944, 19.042], [2.776, 3.972, 21.881], [10.426, 5.722, 23.89], [4.645, 5.427, 16.704], [2.753, 7.556, 15.567], [4.016, 9.908, 15.246], [7.172, 6.464, 17.249], [5.054, 4.577, 13.335], [8.642, 7.39, 15.256], [3.594, 6.572, 11.813], [7.667, 3.013, 14.373], [1.556, 4.308, 12.087], [7.19, 7.538, 19.462], [9.869, 0.271, 13.818], [7.481, 8.609, 10.989], [3.786, 4.518, 19.1], [7.272, 4.238, 11.884], [2.918, 1.746, 15.331], [8.037, 10.217, 15.442]]}, "structure_after_r2SCAN": {"cell_angstrom": [10.5, 10.5, 29.0], "elements": "O O O O O O O O O Si O O Si Si O Si Si Si O O O O O O O Si O O O O O Si O O O O O O O O O O Si Si Si O Si O O O Si O O O Si Si O O Si Si Si O Si O Si Si O O Si O Si Si O Hf O O O O O O O Hf Hf O O O Hf Hf O Hf O O O Hf Hf O Hf O O O Hf O O O O O O Hf O O O O Hf O O Hf O Hf Hf O O O O Hf O Hf O O O O O Hf O Hf Hf O Hf Hf O Hf O Hf O O Ba O O O O Ba Ba Ba O Ca Ca Ba O O Ba O", "tags": "1001000100101011101011011101100011011110001100100000001011101111101100002221211212211121211222111111121212112122211111221221121112222212212221221111111111111111", "positions_angstrom": [[2.231, 2.722, 10.012], [7.977, 2.748, 6.735], [0.426, 9.484, 7.317], [1.523, 0.658, 13.248], [2.584, 2.646, 5.607], [4.185, 0.449, 6.069], [9.515, 9.741, 5.13], [1.648, 5.37, 9.789], [2.039, 4.202, 7.634], [7.746, 1.691, 7.93], [2.493, 8.633, 12.998], [6.371, 1.012, 7.474], [3.146, 1.883, 8.959], [0.568, 9.525, 5.691], [5.623, 2.207, 12.027], [5.079, 4.343, 9.059], [0.588, 5.012, 13.188], [9.56, 9.828, 8.105], [5.904, 0.057, 10.449], [1.297, 8.131, 5.193], [7.479, 6.717, 12.572], [3.728, 0.495, 9.489], [8.597, 4.931, 5.493], [9.688, 9.423, 12.02], [7.918, 2.217, 9.512], [1.223, 3.899, 10.51], [0.085, 3.268, 6.105], [8.383, 5.993, 10.148], [4.912, 4.391, 10.674], [8.351, 9.051, 7.35], [9.152, 0.88, 7.935], [5.559, 10.349, 6.727], [4.336, 7.435, 17.962], [9.595, 5.219, 12.541], [2.138, 6.81, 7.369], [10.17, 3.492, 10.375], [10.24, 0.975, 10.299], [3.837, 0.294, 12.138], [0.575, 4.117, 14.495], [9.245, 4.48, 8.077], [2.243, 1.184, 7.76], [7.773, 6.522, 7.445], [8.187, 5.543, 11.775], [1.66, 7.914, 14.251], [9.147, 3.828, 6.569], [1.614, 5.299, 5.311], [5.411, 0.594, 11.955], [8.038, 7.598, 5.108], [1.598, 0.23, 5.358], [6.657, 4.666, 8.704], [1.607, 3.85, 6.115], [4.051, 5.562, 8.627], [10.165, 6.702, 6.473], [6.602, 9.758, 5.587], [9.182, 2.166, 10.659], [1.216, 6.734, 6.034], [1.622, 9.807, 10.918], [1.245, 6.474, 13.457], [4.746, 9.734, 9.524], [2.69, 1.112, 6.19], [5.659, 3.827, 12.013], [9.78, 9.137, 9.535], [10.519, 9.96, 10.785], [4.486, 8.39, 10.312], [2.368, 10.146, 12.365], [8.066, 5.465, 8.625], [4.413, 2.917, 8.562], [8.786, 1.943, 12.184], [8.619, 6.443, 6.072], [5.19, 9.317, 7.958], [2.451, 5.576, 8.382], [8.099, 9.102, 5.738], [5.183, 3.934, 21.695], [3.714, 7.435, 23.082], [2.418, 2.188, 23.457], [1.188, 5.986, 19.741], [4.86, 9.184, 23.508], [6.276, 5.401, 19.76], [2.212, 0.044, 17.14], [7.713, 3.936, 21.505], [1.748, 7.732, 17.829], [6.3, 5.684, 21.986], [1.049, 2.187, 21.982], [6.162, 3.776, 17.652], [0.373, 8.743, 14.663], [5.335, 9.966, 17.143], [1.05, 9.186, 21.98], [3.409, 8.96, 16.795], [10.111, 2.184, 23.509], [8.646, 0.228, 19.719], [3.636, 9.548, 19.192], [2.419, 9.189, 23.455], [2.417, 5.69, 23.456], [3.713, 0.434, 23.085], [1.545, 4.048, 19.026], [10.018, 3.927, 18.233], [7.9, 4.912, 17.841], [7.761, 0.447, 17.954], [6.27, 10.293, 13.045], [9.62, 8.52, 17.17], [5.937, 10.391, 15.197], [2.463, 7.436, 21.498], [8.745, 4.499, 16.001], [4.858, 5.684, 23.508], [3.785, 1.711, 18.934], [7.668, 5.687, 23.462], [1.273, 2.256, 19.864], [9.316, -0.058, 16.838], [-0.067, 3.937, 21.696], [10.327, 0.52, 18.57], [-0.066, 7.437, 21.695], [10.112, 9.186, 23.508], [8.964, 7.436, 23.088], [6.264, 2.023, 19.867], [1.838, 3.598, 17.043], [-0.044, 3.443, 16.35], [9.036, 8.907, 19.783], [5.31, 0.343, 18.955], [3.712, 3.934, 23.086], [7.714, 0.436, 21.503], [1.262, 9.046, 19.893], [7.67, 2.188, 23.463], [7.715, 7.435, 21.504], [5.183, 3.745, 19.361], [8.915, 6.342, 18.799], [6.301, 2.186, 21.988], [6.43, 9.508, 19.911], [9.989, 1.598, 15.745], [5.58, 1.731, 15.174], [2.463, 0.436, 21.499], [5.185, 0.436, 21.696], [8.966, 0.434, 23.086], [-0.065, 0.436, 21.692], [1.049, 5.688, 21.982], [2.889, 7.514, 19.389], [4.86, 2.185, 23.512], [6.301, 9.186, 21.985], [2.014, 0.454, 19.14], [5.187, 7.435, 21.694], [8.963, 3.935, 23.089], [7.669, 9.188, 23.46], [10.345, 7.695, 18.868], [2.461, 3.936, 21.501], [10.111, 5.686, 23.51], [4.445, 5.452, 16.391], [2.766, 7.493, 15.355], [4.049, 9.782, 15.018], [6.974, 6.364, 16.91], [5.052, 4.533, 13.289], [8.672, 7.24, 15.109], [3.654, 6.566, 11.854], [7.57, 2.944, 14.312], [1.548, 4.302, 12.056], [6.897, 7.528, 19.029], [9.871, 0.285, 13.714], [7.501, 8.639, 11.035], [3.495, 4.747, 18.882], [7.259, 4.206, 11.795], [2.927, 1.73, 15.202], [8.031, 10.06, 15.246]]}, "run_times": ["melt and quench of 2 cells with the learned potential PET-MAD, 64 runs (160 atoms): 2,040 to 4,809 s each on 4 vCPUs (AMD EPYC, Intel Xeon).", "r²SCAN relaxation, 128 runs (160 atoms): 93 to 1,182 s each on 16 vCPUs (AMD EPYC, Intel Xeon).", "HSE06 single point, 4 runs (160 atoms): 399 to 710 s each on 16 vCPUs (AMD EPYC, Intel Xeon)."]}